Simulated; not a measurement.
{"formula": "K2LiCoF6", "space_group": "Immm", "property": "band gap and magnetic moments under pressure", "method": {"name": "r²SCAN+U (U = 2.3 eV on Co), from cells of slightly less and more volume with the shape and atoms relaxed, at 0 K", "program": "dft", "known_error": "In our tests of r²SCAN on nine mostly stiff crystals without moments, the gap's dE/d ln V was on average 1.0 eV from the measured one and its dE/dP 7 meV per GPa, though a soft crystal's error per GPa can be many times that, and those tests say nothing of a magnet's slopes."}, "notes": ["The remaining notes are on the crystal's structure and ground state.", "In our tests on five chlorides and bromides, the gap in r²SCAN with a U was up to 1.5 eV too narrow. We have tested no fluoride, whose gap may be several eV too narrow.", "r²SCAN+U can choose the wrong magnetic order, or give one to a crystal that really has none.", "With a U, an order of the d orbitals can distort a crystal far more than it really does."], "caution": "Some of these results are doubtful; see the notes after them.", "values": {"gap_slope_with_pressure_meV_per_GPa": -4.1, "gap_slope_with_log_volume_eV": 0.23, "least_direct_gap_slope_with_log_volume_eV": 0.22, "log_moment_slope_with_log_volume": 0.01, "hydrostatic_bulk_modulus_GPa": 55.7}, "structure": {"cell": {"a": 5.573, "b": 5.639, "c": 7.98}, "sites": [["K", "4i", 0, 0, 0.2506], ["Li", "2b", 0, 0.5, 0.5], ["Co", "2d", 0.5, 0, 0.5], ["F", "4j", 0.5, 0, 0.256], ["F", "8n", 0.2389, 0.2575, 0]], "relaxed_in": "r²SCAN+U (U = 2.3 eV on Co)", "starting_structure": "a calculated one from the Materials Project"}, "ground_state": {"method": "r²SCAN+U", "program": "dft", "energy_above_hull_meV_per_atom": 0, "band_gap_eV": 2.42, "magnetic_order": "antiferromagnetic"}, "notes_on_the_results": {"notes": ["With 2% less and more volume (steps of 0.02 in ln V), and the shape and atoms relaxed, in the same magnetic order, the pressure changes by +1.17 and −1.05 GPa, which is a bulk modulus of 55.7 GPa. Each 1% of volume changes a by 0.34%, b by 0.34% and c by 0.32%.", "The r²SCAN+U gap changes by −5 meV when squeezed and by +4 meV when stretched, so dE/d ln V is 0.23 eV and dE/dP is −4.1 meV per GPa.", "The least direct gap changes by −4 meV when squeezed and by +4 meV when stretched, so its dE/d ln V is 0.22 eV and its dE/dP is −3.9 meV per GPa.", "The integral of the spin density's size, which is 0.41 μB per atom, changes by −0.02% when squeezed and by +0.02% when stretched, so d ln m/d ln V is 0.01.", "A slope of under 1 eV in the volume is within the method's error, so even its sign is unsure.", "The remaining notes are on the crystal's structure and ground state.", "The crystal's structure is within 0.1 Å of space group Fm-3m.", "The crystal's relaxation began in space group Fm-3m with 10 atoms in the primitive cell, and didn't keep that symmetry."]}, "run_times": {"this_property": ["r²SCAN+U relaxation in a fixed cell, 6 runs (20 atoms, 150 k-points, spin-polarised): from 13 s (1 step) to 79 s (4 steps) on 16 vCPUs (Intel Xeon), summing to 3.4 min.", "r²SCAN+U single point with band energies, 3 runs (20 atoms, 150 k-points, spin-polarised): from 25 s (bands at 50 k-points) to 40 s (bands at 63 k-points) on 16 vCPUs (Intel Xeon), summing to 94 s.", "Together these used 80 vCPU-minutes."]}}